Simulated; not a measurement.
{"property": "binding energies and charge levels of a defect pair", "host": "wurtzite GaN", "formula": "GaN", "space_group": "P6_3mc", "defect": "In on a site of Ga next to an interstitial N", "symbol": "In_Ga–N_i", "method": "The defects' values and the gaps are calculated by DFT, and not measured. The main ones are the hybrid HSE06's, with r²SCAN's beside them where those were obtained. The program is the DFT code, a plane-wave PAW code, at 420 eV, with one mean-value k-point in each supercell. In every functional the cell is held at r²SCAN's lattice, and the host's sites and the distances between them are r²SCAN's. At each charge r²SCAN relaxed many starts in the small cell (sites, bonds made or broken, spins and random moves), and the best of those in the main cell. HSE06 then relaxed the best few at the charges that might be stable, with further starts where a carrier might settle on one atom. Charged cells have Kumagai and Oba's correction (Phys. Rev. B 89, 195205), by our own code, with the static permittivity. Band edges are the perfect crystal's in the same functional, a hybrid's from a coarse mesh plus r²SCAN's change to a fine one, and they aren't shifted to the measured gap. As a check of the size, r²SCAN's lowest structures were relaxed again in the large cell. There is no spin–orbit coupling, dispersion term or vibrational energy. Each run's spin is collinear and fixed. Open shells with no net spin were tried only on dangling bonds in a covalent crystal, or where some moments had turned over by themselves. Holes on separate anions were mostly tried only with parallel spins, so their net spin is undecided.", "known_error": "Against 60 measured levels of pairs, most of them in Si and none a deep one in an oxide, this method's HSE06 missed by 0.09 eV on average and by at most 0.42, so close levels or spins may be in the wrong order, and 14 of the 60 came out metastable or at or beyond a band's edge. Against 18 measured binding energies HSE06 missed by 0.21 eV on average and by at most 0.74, nearly always binding too strongly. Other functionals' values weren't checked against measurements. Levels in wide-gap oxides and nitrides are probably less sure, since they move with the share of exact exchange. The large cell moved about 95% of r²SCAN's levels and bindings by 0.09 eV or less, though it tends to move a layered host's further. Searching 61 defects again, with three times the random moves, found a lower state in HSE06 for 5 of them, by 0.2 to 0.5 eV, and at 7 of 183 stable charges.", "definitions": "The two parts are nearest neighbours of their kinds of site, and an interstitial lies beside its partner or on an atom beside it. A binding energy is the separate parts' energy less the pair's, so it's positive where they attract. At a fixed charge the parts share it in the cheapest way that their counted states allow, which may leave a hole (h⁺) or an electron (e⁻) to the crystal. At a given Fermi level each has its own stable charge, and electrons come and go at that level. A neutral defect is the lowest of its neutral state and its charged ones with their carriers given to the crystal, at the band's edge or self-trapped. Each charge has the lowest sites, shape and spin that were found for it, so a level may join states on unlike sites. Levels are thermodynamic. Stable charges, structures and unlabelled values are HSE06's. A level at or just beyond an edge is of a localised state, and may lie inside the real gap, above all where HSE06's is too narrow. Another functional's values are for the same charges, from its own valence band, and may lie outside its own gap. They're left out where no such state was obtained in it, or its lowest isn't counted. A state isn't counted if a carrier has over 30% of its weight spread on the far half of the atoms, so shallow, hydrogen-like levels are missing, and such a donor or acceptor shows as charged across the gap. Nor is one in which the host breaks down at an extreme charge, by joining its anions with more holes than the parts bring or by further atoms leaving their sites, though most that have a milder charge's shape do count, as do most pairs with v_O at +2. Such states weren't searched in full. A state's energy is its cell's less the perfect cell's, with its electrons exchanged at the valence band's top and no reservoir for its atoms. Its nearest atoms are in Å from its middle. An atom's moment is the spin in its share of the cell, which can be a neighbour's dangling bond's. A small v is a vacancy.", "notes_with_values_in_HSE06_unless_they_name_another_method": ["Some of these results are doubtful; see the notes after them."], "band_gap_eV": {"HSE06": 3.2, "r2SCAN": 2.35}, "binding_energies": {"at_fixed_charge": [{"reaction": "In_Ga(0) + N_i(+2) → In_Ga–N_i(+2)", "binding_eV": {"HSE06": -0.15, "r2SCAN": -0.13, "r2SCAN_in_the_large_cell": -0.11}}, {"reaction": "In_Ga(0) + N_i(+1) → In_Ga–N_i(+1)", "binding_eV": {"HSE06": -0.24, "r2SCAN": -0.24, "r2SCAN_in_the_large_cell": -0.22}}, {"reaction": "In_Ga(0) + N_i(0) → In_Ga–N_i(0)", "binding_eV": {"HSE06": -0.22, "r2SCAN": -0.19, "r2SCAN_in_the_large_cell": -0.18}}, {"reaction": "In_Ga(0) + N_i(-1) → In_Ga–N_i(-1)", "binding_eV": {"HSE06": -0.28, "r2SCAN": -0.24, "r2SCAN_in_the_large_cell": -0.22}}], "by_fermi_level_in_HSE06": [{"fermi_level": "the valence band's top", "reaction": "In_Ga(0) + N_i(+3) + e⁻ → In_Ga–N_i(+2)", "binding_eV": {"HSE06": -0.18}}, {"fermi_level": "mid-gap", "reaction": "In_Ga(0) + N_i(+1) → In_Ga–N_i(+1)", "binding_eV": {"HSE06": -0.24}}, {"fermi_level": "the conduction band's bottom", "reaction": "In_Ga(0) + N_i(-1) → In_Ga–N_i(-1)", "binding_eV": {"HSE06": -0.28}}], "between_neutral_defects_in_HSE06": {"binding_eV": {"HSE06": -0.22}, "with_their_carriers_in_the_crystal": []}}, "stable_charges_in_HSE06": [2, 1, 0, -1], "charge_transition_levels": [{"transition": "(+2/+1)", "above_valence_band_eV": {"HSE06": 0.42, "r2SCAN": -0.07, "r2SCAN_in_the_large_cell": -0.06}, "below_conduction_band_in_HSE06_eV": 2.78}, {"transition": "(+1/0)", "above_valence_band_eV": {"HSE06": 1.97, "r2SCAN": 1.43, "r2SCAN_in_the_large_cell": 1.44}, "below_conduction_band_in_HSE06_eV": 1.23}, {"transition": "(0/-1)", "above_valence_band_eV": {"HSE06": 2.67, "r2SCAN": 2.11, "r2SCAN_in_the_large_cell": 2.1}, "below_conduction_band_in_HSE06_eV": 0.53}], "parts_alone": {"In_Ga": {"stable_charges_in_HSE06": [0], "charge_transition_levels": []}, "N_i": {"stable_charges_in_HSE06": [3, 2, 1, 0, -1], "charge_transition_levels": [{"transition": "(+3/+2)", "above_valence_band_eV": {"HSE06": 0.02, "r2SCAN": -0.53, "r2SCAN_in_the_large_cell": -0.51}, "below_conduction_band_in_HSE06_eV": 3.18}, {"transition": "(+2/+1)", "above_valence_band_eV": {"HSE06": 0.33, "r2SCAN": -0.17, "r2SCAN_in_the_large_cell": -0.16}, "below_conduction_band_in_HSE06_eV": 2.86}, {"transition": "(+1/0)", "above_valence_band_eV": {"HSE06": 1.99, "r2SCAN": 1.48, "r2SCAN_in_the_large_cell": 1.48}, "below_conduction_band_in_HSE06_eV": 1.2}, {"transition": "(0/-1)", "above_valence_band_eV": {"HSE06": 2.6, "r2SCAN": 2.05, "r2SCAN_in_the_large_cell": 2.05}, "below_conduction_band_in_HSE06_eV": 0.6}]}}, "states": [{"method": "HSE06", "charge": 3, "stable_for_fermi_levels_eV": null, "net_spin_μB": 0, "structure": "One In lies 0.43 Å from a 4-fold site of Ga, with 4 N at 2.04 to 2.31 Å. One N lies between the sites, with 1 N at 1.10 Å. Those two atoms are 3.35 Å apart. Of the host's other atoms, these have drawn apart: Ga–N from 1.95 to 2.87 Å and N–Ga from 1.95 to 2.54 Å.", "energy_eV": {"HSE06": -2197.776}, "of_which_Kumagai_Oba_correction_eV": 1.775}, {"method": "HSE06", "charge": 2, "stable_for_fermi_levels_eV": [0.0, 0.42], "net_spin_μB": 1, "structure": "One In lies 0.51 Å from a 4-fold site of Ga, with 5 N at 2.05 to 2.63 Å. One N lies 0.61 Å from a 4-fold site of N, with 1 N at 1.17 Å and 2 Ga at 2.05 to 2.08 Å. Those two atoms are 2.83 Å apart. Of the host's other atoms, these have drawn apart: Ga–N from 1.95 to 2.63 Å and Ga–N from 1.95 to 2.82 Å. Its largest moments, in μB, are 0.51 on N and 0.30 on N.", "energy_eV": {"HSE06": -2197.832}, "of_which_Kumagai_Oba_correction_eV": 0.885, "nearest_atoms": ["N -0.24 0.13 1.39", "In 0.24 -0.13 -1.39", "N 0.74 -0.25 0.87", "N 0.20 1.91 -1.58", "Ga -1.72 -1.20 1.87", "N -1.54 -1.13 -1.57", "N 2.00 -1.17 -1.60", "Ga 0.15 2.12 1.84", "N 0.22 -0.13 -4.02"], "next_state_found": {"method": "HSE06", "higher_by_eV": {"HSE06": 0.02}, "net_spin_μB": 1, "structure": "One In lies 0.40 Å from a 4-fold site of Ga, with 5 N at 2.04 to 2.48 Å. One N lies 0.61 Å from a 4-fold site of N, with 1 N at 1.17 Å, 1 Ga at 2.00 Å and 1 In at 2.48 Å. Those two atoms are 2.48 Å apart. Of the host's other atoms, these have drawn apart: Ga–N from 1.95 to 2.93 Å. Its largest moments, in μB, are 0.40 on N and 0.40 on N."}}, {"method": "HSE06", "charge": 1, "stable_for_fermi_levels_eV": [0.42, 1.97], "net_spin_μB": 2, "structure": "One In lies 0.39 Å from a 4-fold site of Ga, with 4 N at 2.07 to 2.14 Å. One N lies 0.65 Å from a 4-fold site of N, with 1 N at 1.25 Å and 2 Ga at 1.95 to 1.96 Å. Those two atoms are 2.74 Å apart. Of the host's other atoms, these have drawn apart: Ga–N from 1.95 to 2.68 Å and Ga–N from 1.95 to 2.68 Å. Its largest moments, in μB, are 0.84 on N and 0.77 on N.", "energy_eV": {"HSE06": -2197.411}, "of_which_Kumagai_Oba_correction_eV": 0.278, "nearest_atoms": ["N -0.26 0.15 1.34", "In 0.26 -0.15 -1.34", "N 0.69 -0.40 0.74", "Ga -1.67 -1.14 1.76", "Ga 0.15 2.01 1.76", "N -1.53 -1.12 -1.66", "N 0.21 1.89 -1.66", "N 2.03 -1.17 -1.72"], "next_state_found": {"method": "HSE06", "higher_by_eV": {"HSE06": 0.02}, "net_spin_μB": 2, "structure": "One In lies 0.35 Å from a 4-fold site of Ga, with 4 N at 2.06 to 2.12 Å. One N lies 0.64 Å from a 4-fold site of N, with 1 N at 1.25 Å and 2 Ga at 1.95 to 1.97 Å. Those two atoms are 2.73 Å apart. Of the host's other atoms, these have drawn apart: Ga–N from 1.95 to 2.69 Å and N–Ga from 1.95 to 2.69 Å. Its largest moments, in μB, are 0.82 on N and 0.79 on N."}}, {"method": "HSE06", "charge": 0, "stable_for_fermi_levels_eV": [1.97, 2.67], "net_spin_μB": 1, "structure": "One In lies on a 4-fold site of Ga, with 5 N at 2.08 to 2.21 Å. One N lies 0.73 Å from a 4-fold site of N, with 1 N at 1.37 Å, 2 Ga at 1.86 to 2.04 Å and 1 In at 2.21 Å. Those two atoms are 2.21 Å apart. Of the host's other atoms, these have drawn apart: Ga–N from 1.95 to 2.91 Å. Its largest moments, in μB, are 0.43 on N and 0.43 on N.", "energy_eV": {"HSE06": -2195.442}, "of_which_Kumagai_Oba_correction_eV": 0, "nearest_atoms": ["N 0.35 0.96 -0.43", "In -0.35 -0.96 0.43", "N -1.03 0.96 -0.43", "Ga 1.49 2.09 0.50", "Ga -0.34 1.03 -2.35", "N -2.11 -1.81 -0.27", "N 1.42 -1.82 -0.27", "N -0.35 -0.76 2.51", "N 2.99 1.08 -0.20"], "next_state_found": {"method": "HSE06", "higher_by_eV": {"HSE06": 0.05}, "net_spin_μB": 1, "structure": "One In lies on a 4-fold site of Ga, with 5 N at 2.08 to 2.32 Å. One N lies 0.75 Å from a 4-fold site of N, with 1 N at 1.36 Å, 2 Ga at 1.84 to 2.24 Å and 1 In at 2.14 Å. Those two atoms are 2.14 Å apart. Of the host's other atoms, these have drawn apart: Ga–N from 1.95 to 2.89 Å. Its largest moments, in μB, are 0.46 on N and 0.39 on N."}}, {"method": "HSE06", "charge": -1, "stable_for_fermi_levels_eV": [2.67, 3.2], "net_spin_μB": 0, "structure": "One In lies on a 4-fold site of Ga, with 5 N at 2.08 to 2.25 Å. One N lies 0.95 Å from a 4-fold site of N, with 1 N at 1.47 Å, 2 Ga at 1.79 to 2.11 Å and 1 In at 2.08 Å. Those two atoms are 2.08 Å apart. Of the host's other atoms, these have drawn apart: Ga–N from 1.95 to 2.87 Å.", "energy_eV": {"HSE06": -2192.777}, "of_which_Kumagai_Oba_correction_eV": 0.06, "nearest_atoms": ["N -0.22 1.01 0.08", "In 0.22 -1.01 -0.08", "N 0.76 0.96 -1.01", "Ga -1.68 2.06 0.03", "N -1.54 -1.87 -0.84", "N 1.99 -1.89 -0.81", "Ga 0.16 1.02 2.16", "N 0.24 -0.94 2.04", "Ga 2.04 1.97 -0.14", "N -1.56 2.00 1.98"], "next_state_found": {"method": "HSE06", "higher_by_eV": {"HSE06": 0.03}, "net_spin_μB": 0, "structure": "One N lies between the sites, with 1 N at 1.46 Å and 3 Ga at 1.80 to 2.03 Å. One In lies on a 4-fold site of Ga, with 4 N at 2.05 to 2.11 Å. Those two atoms are 2.99 Å apart. Of the host's other atoms, these have drawn apart: Ga–N from 1.95 to 2.91 Å."}}], "search": {"charges_tried": [-3, -2, -1, 0, 1, 2, 3, 4, 5], "r2SCAN_relaxations_in_the_small_cell": 549, "r2SCAN_relaxations_in_the_main_cell": 84, "HSE06_relaxations": 30}, "host_crystal": {"lattice": "relaxed in r²SCAN", "primitive_cell_Å": ["3.1830 0.0000 0.0000", "-1.5915 2.7566 0.0000", "0.0000 0.0000 5.1833"], "atoms_Å": ["Ga 0.0000 1.8377 0.0001", "Ga 1.5915 0.9189 2.5917", "N 0.0000 1.8377 1.9530", "N 1.5915 0.9189 4.5447"], "static_permittivity_in_r2SCAN_xx_yy_zz": [9.6, 9.6, 10.6], "supercells": {"small": {"atoms": 72, "nearest_image_Å": 9.9}, "main": {"atoms": 156, "nearest_image_Å": 12.6, "matrix": [[3, -1, 1], [-2, -3, 2], [1, -2, -2]], "k_point": [0.23, 0.27, 0.25]}, "large": {"atoms": 312, "nearest_image_Å": 16.4}}}, "notes_on_the_results": {"notes_with_values_in_HSE06_unless_they_name_another_method": ["In_Ga–N_i(-1) was, in r²SCAN, 0.32 eV lower with its parts further apart, which isn't counted."]}, "run_times": ["search of many r²SCAN relaxations, four at a time, in the small cell, 13 runs (72 to 73 atoms): 627 to 1,674 s each on 16 vCPUs (AMD EPYC).", "r²SCAN relaxation, in the main cell, 85 runs: 49 to 390 s each on 8 vCPUs (AMD EPYC, Intel Xeon).", "HSE06 band edges, in the primitive cell (4 atoms): 11 s on 32 vCPUs (AMD EPYC).", "r²SCAN band edges, in the primitive cell, 2 runs (4 atoms): 6 to 9 s each on 32 vCPUs (AMD EPYC).", "HSE06 relaxation, in the main cell, 31 runs: 6 to 29 s each on one H100.", "r²SCAN relaxation, in the large cell: 58 s on 32 vCPUs (AMD EPYC).", "r²SCAN relaxation, in the large cell, 5 runs: 6 to 11 s each on one H100."]}